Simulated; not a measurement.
{"material": "amorphous Sn₄₂Mg₃₀Zr₂₀Zn₈ oxide", "family": "amorphous oxide semiconductors", "design": {"base": "Sn", "second": "Mg", "second_percent": 30, "third": "Zn", "third_percent": 8, "fourth": "Zr", "fourth_percent": 20}, "nominal_atomic_percent": {"Mg": 11.45, "O": 61.83, "Sn": 16.03, "Zn": 3.05, "Zr": 7.63}, "method": "One cell of this glass, which learned potentials quenched from the melt and DFT then relaxed. One cell's values scatter about the glass's. Springs kept the hot anions from pairing. So fast a quench leaves more disorder than a real glass has, and the composition may really crystallise or unmix. VASP then calculated the cells in r²SCAN+rVV10 at one k-point, without spin. A cell counts as relaxed if no force is over 0.15 eV/Å. A learned potential proposes how the ions follow a strain or a field, and directions in which it slides are pinned. That can leave one cell's modulus a fifth too high. The moduli are Voigt's averages, an upper bound. Neighbours are counted within 1.32 times the cation's usual distance to its three nearest anions, and their means are over the cations. The mean bond length averages each kind of bond's median. The formation energy is from the elements' crystals and molecules, whose runs had their own cutoff and k-meshes, with no correction. The electrons' responses are plain r²SCAN's. The spectrum is of independent electrons on a finer mesh, with the empty bands raised by HSE06's shift. Tauc's line is fitted where α is 30,000 to 200,000 per cm, and no gap is given where it ends well below the cells' lowest transitions. The index is at 633 nm, from ε∞ in a finite field, with that spectrum's dispersion.", "check_against_measurements": {"summary": "Against measurements on dense films and bulk glasses of oxides and oxynitrides, this method's mean error, and its root-mean-square error in a change, were: density 1% low and 5% (45 cases); Young's modulus 18% low and 21% (29 cases); index 1% high and 3% (34 cases); dielectric constant κ 3% low and 37% (76 cases); Tauc gap 13% low and 23% (31 cases, and 1 with no value). Over amorphous materials of all sorts, they were 1% high and 2% for 50 bond lengths, and 1% high and 13% for 53 coordination numbers. No formation energy or thermal conductivity was compared.", "properties": {"density": {"bar": "met", "least_change_taken_as_resolved": "12%"}, "Young's modulus": {"bar": "missed, with an error in a change of 21% (23% among films), against a bar of 11% and 64% for predicting no change", "least_change_taken_as_resolved": "26%"}, "refractive index": {"bar": "missed, with an error in a change of 4.1% among films, against a bar of 3.5% and 19% for predicting no change", "least_change_taken_as_resolved": "7%"}, "dielectric constant κ": {"bar": "missed, with an error in a change of 37% (45% among films), against a bar of 15% and 90% for predicting no change", "least_change_taken_as_resolved": "57%"}, "mean bond length": {"bar": "missed, with an error in a change of 2.7% among films, against a bar of 2% and 22% for predicting no change", "least_change_taken_as_resolved": "4%"}, "mean coordination number": {"bar": "missed, with an error in a change of 13% (15% among films), against a bar of 10% and 69% for predicting no change", "least_change_taken_as_resolved": "17%"}}}, "atoms_in_the_cell": {"Mg": 12, "O": 61, "Sn": 16, "Zn": 3, "Zr": 7}, "density_g_per_cm3": 5.436, "youngs_modulus_gpa": 125.339, "mean_coordination": 5.553, "mean_bond_length_angstrom": 2.067, "formation_energy_ev_per_atom": -2.432, "static_dielectric_constant": 14.665, "refractive_index": 1.978, "tauc_gap_ev": 3.495, "bulk_modulus_gpa": 115.772, "shear_modulus_gpa": 47.493, "electronic_dielectric_constant": 3.778, "hse06_gap_between_levels_at_gamma_ev": 3.098, "failures": [], "structure_from_the_learned_potential": {"cubic_cell_side_angstrom": 10.702, "positions_angstrom": {"Mg": [[4.666, 7.271, 9.001], [4.413, 8.076, 1.049], [1.987, 3.858, 9.433], [10.445, 8.927, 1.051], [5.775, 9.015, 4.024], [4.735, 2.711, 8.886], [4.472, 8.312, 6.187], [0.601, 1.747, 7.581], [6.231, 0.377, 6.136], [1.722, 3.498, 5.054], [3.772, 5.981, 3.692], [0.475, 0.943, 3.14]], "O": [[6.352, 3.299, 10.075], [8.575, 8.238, 0.9], [3.829, 1.786, 2.606], [1.03, 3.121, 3.249], [9.249, 5.205, 1.807], [2.599, 5.217, 5.342], [6.584, 1.845, 4.712], [6.941, 9.782, 7.602], [6.274, 7.593, 5.568], [8.389, 3.547, 7.857], [6.163, 8.354, 2.11], [8.075, 0.229, 10.232], [3.552, 2.594, 5.225], [0.545, 10.091, 9.977], [1.321, 7.9, 5.236], [7.318, 9.99, 4.763], [6.51, 6.834, 8.386], [6.872, 5.634, 0.203], [0.368, 7.316, 0.134], [5.225, 4.685, 4.929], [3.707, 3.192, 0.086], [6.28, 3.087, 2.022], [3.829, 6.503, 7.226], [7.336, 0.473, 2.092], [0.002, 5.812, 7.185], [9.179, 5.482, 9.52], [10.02, 0.247, 4.595], [0.393, 8.314, 2.843], [4.109, 9.038, 7.971], [10.212, 0.056, 1.66], [2.987, 8.202, 10.164], [4.693, 10.148, 5.365], [8.335, 6.972, 3.653], [3.891, 4.395, 2.547], [0.655, 2.398, 9.403], [3.008, 3.365, 7.884], [4.243, 6.056, 0.031], [5.419, 1.239, 7.803], [9.448, 8.38, 5.876], [1.805, 10.465, 4.288], [9.985, 0.277, 7.364], [9.189, 2.597, 0.33], [10.661, 5.39, 4.517], [5.588, 4.215, 7.802], [3.507, 9.646, 1.928], [8.999, 8.321, 8.557], [8.087, 5.94, 6.576], [3.952, 7.846, 4.305], [9.278, 2.187, 3.013], [1.711, 5.851, 9.018], [1.715, 1.437, 1.204], [5.694, 8.852, 10.235], [6.184, 5.746, 2.801], [5.624, 0.677, 0.22], [1.085, 8.26, 7.783], [2.824, 7.03, 2.134], [8.308, 4.2, 4.733], [1.875, 0.188, 7.071], [3.422, 0.363, 9.703], [0.22, 3.031, 6.154], [1.318, 4.563, 0.635]], "Sn": [[2.182, 6.488, 0.247], [8.2, 0.775, 3.909], [9.768, 4.034, 3.312], [2.36, 8.708, 3.404], [10.64, 1.145, 0.071], [2.422, 3.267, 1.765], [5.345, 10.346, 8.91], [4.068, 4.442, 6.606], [7.656, 7.922, 7.076], [7.112, 9.609, 0.81], [10.188, 7.331, 4.319], [5.298, 4.513, 0.893], [9.482, 4.365, 6.475], [3.682, 0.665, 0.959], [7.292, 1.953, 0.607], [7.678, 6.641, 1.732]], "Zn": [[3.208, 0.587, 5.597], [9.945, 4.378, 0.156], [8.704, 10.304, 8.527]], "Zr": [[0.252, 9.905, 6.009], [10.364, 6.957, 8.995], [7.223, 4.926, 8.798], [1.821, 6.564, 6.814], [5.125, 2.814, 3.827], [6.952, 5.805, 4.757], [2.179, 9.615, 8.871]]}}, "structure_relaxed_by_dft": {"cubic_cell_side_angstrom": 10.692, "positions_angstrom": {"Mg": [[4.654, 7.265, 8.999], [4.404, 8.073, 1.048], [1.989, 3.855, 9.429], [10.434, 8.92, 1.047], [5.769, 8.999, 4.016], [4.725, 2.709, 8.878], [4.467, 8.3, 6.182], [0.61, 1.753, 7.581], [6.223, 0.379, 6.124], [1.723, 3.501, 5.041], [3.778, 5.977, 3.687], [0.465, 0.937, 3.141]], "O": [[6.347, 3.296, 10.063], [8.567, 8.235, 0.895], [3.826, 1.789, 2.601], [1.031, 3.119, 3.246], [9.219, 5.185, 1.789], [2.596, 5.217, 5.334], [6.587, 1.847, 4.707], [6.93, 9.777, 7.59], [6.27, 7.573, 5.57], [8.396, 3.515, 7.876], [6.155, 8.343, 2.11], [8.056, 0.235, 10.218], [3.552, 2.603, 5.212], [0.537, 10.077, 9.974], [1.33, 7.898, 5.228], [7.308, 9.97, 4.754], [6.496, 6.838, 8.386], [6.857, 5.637, 0.192], [0.366, 7.307, 0.133], [5.223, 4.689, 4.916], [3.703, 3.182, 0.087], [6.283, 3.086, 2.022], [3.824, 6.5, 7.221], [7.322, 0.47, 2.089], [10.689, 5.794, 7.173], [9.161, 5.49, 9.509], [9.998, 0.228, 4.595], [0.403, 8.313, 2.83], [4.099, 9.026, 7.962], [10.184, 0.05, 1.669], [2.985, 8.193, 10.16], [4.685, 10.135, 5.358], [8.334, 6.966, 3.644], [3.886, 4.393, 2.544], [0.654, 2.402, 9.401], [3.005, 3.366, 7.879], [4.233, 6.043, 0.031], [5.408, 1.241, 7.789], [9.449, 8.349, 5.881], [1.801, 10.458, 4.295], [9.989, 0.278, 7.364], [9.177, 2.591, 0.345], [10.676, 5.401, 4.476], [5.581, 4.209, 7.794], [3.506, 9.645, 1.931], [8.984, 8.319, 8.557], [8.064, 5.913, 6.596], [3.968, 7.838, 4.296], [9.282, 2.185, 3.031], [1.705, 5.845, 9.004], [1.704, 1.435, 1.205], [5.685, 8.845, 10.229], [6.179, 5.731, 2.792], [5.609, 0.679, 0.222], [1.079, 8.258, 7.766], [2.824, 7.025, 2.135], [8.319, 4.196, 4.738], [1.879, 0.189, 7.074], [3.408, 0.371, 9.69], [0.226, 3.026, 6.144], [1.313, 4.556, 0.636]], "Sn": [[2.178, 6.479, 0.255], [8.19, 0.765, 3.896], [9.768, 4.038, 3.301], [2.369, 8.703, 3.408], [10.621, 1.143, 0.079], [2.417, 3.265, 1.765], [5.336, 10.336, 8.895], [4.066, 4.441, 6.596], [7.649, 7.916, 7.075], [7.102, 9.6, 0.81], [10.189, 7.332, 4.304], [5.295, 4.513, 0.896], [9.465, 4.342, 6.484], [3.673, 0.671, 0.955], [7.281, 1.951, 0.602], [7.673, 6.634, 1.72]], "Zn": [[3.21, 0.603, 5.59], [9.942, 4.363, 0.133], [8.694, 10.303, 8.517]], "Zr": [[0.261, 9.889, 6.005], [10.355, 6.954, 8.984], [7.216, 4.926, 8.779], [1.819, 6.555, 6.81], [5.126, 2.819, 3.819], [6.955, 5.799, 4.756], [2.174, 9.612, 8.86]]}}, "run_times": ["melt and quench on the learned potential PET-MAD-S 1.6 (with VASP's single points, to correct its pressure), 6 runs (97 to 102 atoms): 2,525 to 5,824 s each on 16 vCPUs (AMD EPYC, Intel Xeon).", "r²SCAN+rVV10 relaxation in VASP, 6 runs (97 to 102 atoms): 486 to 994 s each on 16 vCPUs (AMD EPYC, Intel Xeon).", "r²SCAN response to a field in VASP, 4 runs (99 to 102 atoms): 945 to 2,683 s each on 16 vCPUs (AMD EPYC, Intel Xeon).", "r²SCAN+rVV10 force constants in VASP, 4 runs (99 to 102 atoms): 1,162 to 1,701 s each on 16 vCPUs (AMD EPYC, Intel Xeon).", "r²SCAN+rVV10 elastic constants in VASP, 6 runs (97 to 102 atoms): 1,753 to 2,864 s each on 16 vCPUs (AMD EPYC, Intel Xeon).", "HSE06 levels in VASP, 4 runs (99 to 102 atoms): 178 to 342 s each on 16 vCPUs (AMD EPYC, Intel Xeon).", "r²SCAN optical spectrum in VASP, 4 runs (99 to 102 atoms): 1,201 to 2,157 s each on 16 vCPUs (AMD EPYC, Intel Xeon)."]}